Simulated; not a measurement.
{"formula": "Ga3AlSb4", "space_group": "P-43m", "property": "point defect", "of": {"defect": "interstitial H"}, "method": {"name": "DD-RSH-CAM supercell at one k-point, with the atoms held where r²SCAN+rVV10 left them after a search in PBEsol, and corrected for its size", "program": "Our DFT code for the hybrid's energies, with VASP 6.6.1 for the search and the defect's orbitals, our DFT code for the band gap and the permittivities, and pydefect 0.10.1 for the correction", "known_error": "Hydrogen's levels were 0.13 eV from measured ones on average in eight semiconductors. Those checks against measurement, and any on this hybrid's levels in the notes, took its energies from VASP, and weren't repeated with our DFT code's, which are used here."}, "notes": ["Charges from +1 to −1 were calculated, in a supercell of 48 atoms whose images lie 10.6 Å apart. There, at one mean-value k-point, away from Γ, VASP relaxed eleven defect structures with PBEsol, and then, with r²SCAN+rVV10, the best at each charge that the defect held. A relaxation stops, often at its first step in the second functional, once it is predicted to gain under 4 meV more in the first or 8 meV in the second, and that gain is counted. One that runs out of steps may have up to 50 meV left. The size correction (after Kumagai and Oba) uses a static permittivity of 14.8.", "Only its likeliest places were calculated, so a lower one may have been missed. Only the nearest neighbours are listed, so longer bonds may be left out.", "The remaining notes are on the crystal's structure and ground state.", "Without spin–orbit coupling, a narrow gap in r²SCAN+rVV10 of a compound of Sb, Te, Hg or Tl can be too wide as well as too narrow.", "With spin–orbit coupling a gap in r²SCAN+rVV10 is usually too narrow, so it needn't be nearer the real one than the gap without."], "structure": {"cell": {"a": 6.119}, "sites": [["Ga", "3c", 0, 0.5, 0.5], ["Al", "1a", 0, 0, 0], ["Sb", "4e", 0.2507, 0.2507, 0.2507]], "relaxed_in": "r²SCAN+rVV10", "starting_structure": "an ordered model of a disordered alloy, made by putting other elements into a structure from the Materials Project or the Crystallography Open Database and relaxing it with the learned potential PET-OMat"}, "values": {"host_band_gap_eV": 1.1, "stable_charges": [1, -1], "transition_levels": [{"charges": "+1/-1", "above_valence_band_eV": 0.44, "below_conduction_band_eV": 0.66}]}, "ground_state": {"method": "r²SCAN+rVV10", "program": "our DFT code", "energy_above_hull_meV_per_atom": 2, "magnetic_order": "none"}, "notes_on_the_results": {"notes": ["VASP then ran DD-RSH-CAM on three of the defect's structures and on the perfect cell, with the atoms held. Those are the states that were stable in r²SCAN or might become so, and the hybrid hasn't tested any other charge. The valence-band top is the perfect cell's highest level, moved by r²SCAN's step from its k-point to the true top, and the gap of 1.1 eV is DD-RSH-CAM's by our DFT code. These values leave out spin–orbit coupling, which narrows the ground state's gap by 0.22 eV. DD-RSH-CAM's share of exact exchange falls from 100% at short range to 7% at long range, which is the inverse of the crystal's electronic permittivity, and is half way between at 0.4 Å. Our DFT code then ran each of VASP's DD-RSH-CAM supercells again, with its own PAW files, starting from VASP's spins, and sought no other spin. The hybrid's energies and forces, the potentials for its size corrections and the perfect cell's levels are all our DFT code's. VASP's runs give only the shapes and heights of the defect's orbitals, which decide whether a state counts, and the atoms' shares of the spin.", "As the Fermi level rises through the gap, the defect's charge goes from +1 to −1. (+1/−1) lies 0.44 eV above the valence-band top and 0.66 eV below the conduction-band bottom. It takes more than one electron at once (negative U), and there the charge 0 lies 0.41 eV higher by a hydrogen-like estimate.", "Counting from the valence-band top, the study from r²SCAN+rVV10's energies, in HSE06's gap of 1.1 eV, has (+1/−1) at 0.40 eV. That puts (+1/−1) 0.66 eV below HSE06's conduction-band bottom.", "At a charge of +1, it has 1 Ga at 1.75 Å and 1 Sb at 1.79 Å. At a charge of −1, it has 1 Al at 1.62 Å, and one Al atom has moved 0.8 Å towards it."]}, "run_times": {"this_property": ["Our DFT code, r²SCAN DFPT permittivity and Born charges with their ground state (8 atoms, 256 k-points, 256-point k-mesh for the density and further k-points of its own for the field's response): 25 s on 16 vCPUs (AMD EPYC).", "Our DFT code, RPA@r²SCAN dielectric matrix at one q-point with its ground state (8 atoms, 4 k-points, 956 empty bands, 150 eV screening cutoff): 14 s on 16 vCPUs (AMD EPYC).", "Our DFT code, DD-RSH-CAM single point (8 atoms, 5×5×5 k-mesh): 35 s on 16 vCPUs (AMD EPYC).", "Our DFT code, DD-RSH-CAM's screened stand-in single point with band energies (8 atoms, 5×5×5 k-mesh, bands at 2 k-points): 46 s on 16 vCPUs (AMD EPYC).", "Our DFT code, r²SCAN single point, 2 runs (8 atoms): 6 s (54 k-points) and 10 s (256 k-points) on 4 vCPUs (AMD EPYC).", "Our DFT code, r²SCAN single point with band energies, 3 runs (8 atoms, 5×5×5 k-mesh): from 6 s (bands at 4 k-points) to 12 s (bands at 36 k-points) on 4 vCPUs (AMD EPYC), summing to 27 s.", "Our DFT code, HSE06 single point with band energies (8 atoms, 5×5×5 k-mesh, bands at 2 k-points): 44 s on 16 vCPUs (AMD EPYC).", "Our DFT code, r²SCAN DFPT Γ-point phonons, permittivity and Born charges with their ground state (8 atoms, 256 k-points, 256-point k-mesh for the density and further k-points of its own for the field's response): 49 s on 16 vCPUs (AMD EPYC).", "pydefect, finite-size charge corrections, 16 runs: 1 to 3 s each on 4 vCPUs, summing to 32 s.", "Our DFT code, DD-RSH-CAM single point of a supercell, 4 runs (1 k-point): from 4.4 min (49 atoms) to 8.4 min (49 atoms, spin-polarised) on 4 vCPUs (Intel Xeon), summing to 22 min.", "Its runs, timed or not, include those on the perfect crystal, and the semilocal search for the defect's structures."]}}